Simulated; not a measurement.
{"material": "amorphous SiO₂/largely crystalline HfO₂ with an oxide layer of 50% Dy and 50% Li", "family": "dipole layers between amorphous silica and largely crystalline hafnia", "design": {"dopant": "Li", "codopant": "Dy", "share": 50}, "added_cations_1e14_per_cm2": {"Dy": 3.63, "Li": 3.63}, "method": "Learned potentials made this structure. NEP89 quenched the two films, and PET-MAD relaxed them, and then, with every mass set to 25 u, melted the middle of the stack at 5000 K, held it at 3200 K for 4.5 ps, cooled it to 1400 K in 9 ps and then to 100 K, and relaxed it. r²SCAN in our DFT code at 500 eV (PAW, Γ point, dipole correction) then relaxed it for up to 12 steps, towards 0.12 eV/Å. Atoms tagged 0 stayed where the potentials put them, and those tagged 2 moved as one body. The undoped stacks' and crystalline oxides' values were calculated beforehand in our DFT code, with the same PAW files. A threshold shift is the vacuum step of a blank, which is the same stack with a layer of HfO₂, less this stack's. The learned potential is poor for open 4f shells, so it melted Y in place of Dy, and only the DFT relaxation tells the two apart. There Dy is trivalent, with its 4f electrons held in the core, so their levels are left out of the gap.", "check_against_measurements": "This method missed its check: for six elements, differences between mean shifts were 0.32 V off, where 0.25 was allowed and predicting no change gives 0.44. That supports a large change's direction, and not its size. The other quantities are unchecked. Measured with Dy alone, in other stacks: about −0.25 V from a 1 nm cap, of which an unknown share reached the interface (Van Elshocht et al., Journal of Vacuum Science and Technology B 27, 209, 2009). No measured shift was compared for Li.", "limits": "There is no silicon channel, gate metal or fixed charge, and the layer was put at the interface by hand. The potentials have no explicit long-range electrostatics. PET-MAD's energies favour large dipoles more than r²SCAN's do, so it probably exaggerates differences between layers. The slab's free faces can set its gap. The melt's height is fixed by an assumed volume for each oxide, which the added thickness mostly repeats.", "note": "This is one small glass. Its step scatters from glass to glass by 0.6 to 1.2 V, depending on the layer, so only the mean of many is a prediction. A state's shares are as our DFT code divides it among the atoms, and another division would give other shares.", "caution": "Some of these results are doubtful; see the notes after them.", "zero_of_the_shifts": "The blank only adds HfO₂ to HfO₂, which should shift nothing, yet its vacuum step lies 0.26 ± 0.05 V from that of the stack with no layer, for an unknown cause. So the zero of these shifts is unsure by about that much, and those from the blank were mostly more negative than the measured ones.", "threshold_shift_of_all_cells_V": {"mean": -0.614, "standard_error": 0.071, "cells": 128, "mean_from_the_stack_with_no_layer": -0.349}, "r2SCAN": {"vacuum_step_hafnia_less_silica_eV": -1.359, "slab_gap_eV": 4.231, "highest_filled_state_shares": {"Si": 0.0, "O": 0.94, "Hf": 0.06, "Li": 0.0, "Dy": 0.0}, "lowest_empty_state_shares": {"Si": 0.02, "O": 0.55, "Hf": 0.41, "Li": 0.01, "Dy": 0.02}, "threshold_shift_V": -0.945, "largest_force_left_eV_per_angstrom": 0.112, "dopants": {"Dy": {"effective_coordination_number": 4.76, "oxygen_bond_angstrom": 2.244, "share_of_its_oxygens_on_Si": 0.82, "share_of_its_oxygens_on_Hf": 0.35}, "Li": {"effective_coordination_number": 3.15, "oxygen_bond_angstrom": 1.996, "share_of_its_oxygens_on_Si": 1.0, "share_of_its_oxygens_on_Hf": 0.23}}, "Si_O_Si_bridges": 36, "oxygens_on_one_Si": 24, "O_O_bonds": 0}, "structure_from_the_learned_potentials": {"cell_angstrom": [10.5, 10.5, 29.0], "elements": "Si O Si Si Si O O Si O O Si O O O O O Si O Si O O O O Si O Si Si O O O O Si O O O Si Si Si O O O Si Si Si Si O Si O O O O O O Si O O Si O O O O O O O O O Si O O Si O O Hf Hf O O O O Hf O Hf O O O O O O O Hf O O O O Hf Hf O O O Hf Hf O O Hf Hf O O O Hf O O O O O O O Hf Hf O Hf O O O O O O O O Hf O Hf O Hf Hf O O Hf O Hf O Hf O Hf Hf O O O O Li Li O Li Dy Li Dy O Dy Dy O O O", "tags": "0001010000011000011101010110001101000011101101101010110000110100111010112122212111221112112122221221222122112211222122111122111212112112212211111111111111111111", "positions_angstrom": [[4.517, 4.554, 6.483], [3.075, 4.313, 7.177], [4.161, 9.939, 6.501], [5.739, 6.51, 11.547], [8.043, 7.101, 6.566], [4.217, 0.796, 10.524], [4.951, 3.144, 5.827], [3.866, 0.668, 8.981], [1.1, 3.578, 8.844], [8.564, 9.489, 8.932], [5.426, 1.963, 6.844], [1.929, 7.728, 11.777], [0.541, 3.136, 12.816], [9.339, 2.092, 8.572], [1.422, 2.11, 6.736], [8.844, 5.83, 5.97], [1.598, 0.598, 7.317], [5.924, 6.559, 15.439], [3.694, 1.533, 11.899], [10.103, 9.028, 16.06], [9.036, 8.365, 6.628], [10.108, 10.457, 10.859], [6.899, 2.22, 7.41], [0.902, 1.811, 16.678], [2.257, 0.732, 8.795], [5.535, 7.934, 16.223], [9.456, 9.112, 10.297], [7.51, 6.721, 8.064], [4.508, 1.939, 8.198], [8.569, 0.456, 6.675], [9.884, 6.571, 12.319], [8.431, 7.372, 12.413], [5.689, 4.797, 7.59], [4.971, 5.276, 12.288], [2.621, 10.382, 6.281], [6.006, 6.187, 8.363], [9.541, 4.578, 6.685], [8.461, 1.982, 7.19], [6.959, 8.797, 16.22], [5.668, 5.985, 9.939], [8.336, 8.591, 11.37], [9.264, 9.726, 7.465], [6.35, 2.39, 13.475], [0.705, 6.862, 11.331], [1.624, 3.633, 7.29], [2.896, 2.974, 11.5], [9.695, 4.396, 16.163], [5.227, 0.574, 6.029], [5.151, 7.936, 11.88], [0.638, 4.596, 6.426], [1.277, 5.24, 11.365], [5.017, 7.252, 7.642], [1.659, 7.412, 17.574], [0.347, 9.929, 14.85], [9.304, 4.631, 8.319], [4.519, 5.859, 5.492], [5.155, 7.275, 6.015], [0.322, 10.137, 7.509], [0.35, 3.285, 16.34], [1.452, 8.84, 14.369], [6.736, 7.377, 5.631], [0.19, 2.328, 19.929], [4.384, 8.617, 5.594], [4.37, 9.854, 8.14], [7.338, 6.237, 11.936], [9.49, 3.492, 10.709], [1.838, 3.96, 12.37], [8.979, 3.137, 6.168], [8.836, 7.66, 17.924], [10.008, 3.449, 9.204], [2.935, 0.462, 12.765], [5.841, 3.591, 14.519], [3.668, 2.868, 21.987], [3.679, 3.754, 17.761], [8.911, 1.458, 21.502], [3.67, 1.496, 23.462], [1.921, 3.986, 21.685], [4.125, 8.725, 16.179], [0.169, 2.872, 21.983], [3.658, 7.878, 19.779], [3.815, 9.227, 18.26], [0.306, 5.297, 19.387], [5.416, 1.458, 21.501], [3.666, 6.756, 23.433], [3.794, 0.268, 19.636], [7.203, 2.639, 19.886], [7.031, 7.892, 19.873], [1.923, 9.243, 21.673], [5.494, 6.391, 19.479], [9.706, 0.04, 13.892], [7.168, 4.317, 23.506], [5.509, 7.607, 17.872], [3.665, 4.314, 23.508], [0.171, 8.126, 21.954], [5.416, 5.464, 23.071], [8.917, 3.983, 21.691], [6.77, 1.267, 14.634], [3.674, 9.552, 23.492], [8.921, 0.202, 23.079], [1.825, 6.498, 19.384], [5.416, 3.984, 21.696], [0.17, 4.316, 23.5], [7.171, 8.123, 21.958], [5.581, 1.372, 19.36], [0.168, 6.756, 23.425], [5.414, 6.711, 21.479], [3.554, 2.743, 19.705], [8.957, 6.124, 19.264], [5.426, 9.241, 21.676], [1.92, 6.716, 21.475], [0.306, 7.911, 19.79], [5.395, 2.8, 17.56], [7.166, 1.498, 23.463], [0.172, 9.554, 23.492], [0.17, 1.497, 23.453], [0.154, 9.05, 18.03], [3.672, 8.124, 21.955], [7.166, 6.756, 23.434], [6.97, 2.527, 16.185], [3.471, 4.899, 16.17], [0.111, 1.048, 17.858], [9.154, 9.942, 18.955], [8.912, 6.713, 21.476], [7.175, 9.553, 23.497], [8.425, 3.669, 15.46], [3.694, 5.384, 18.979], [7.096, 0.159, 19.842], [1.92, 5.464, 23.064], [1.928, 9.971, 18.333], [7.166, 2.87, 21.988], [7.091, 5.343, 19.313], [7.294, 9.235, 18.417], [8.918, 5.464, 23.066], [2.336, 2.209, 17.448], [8.225, 7.887, 13.9], [5.423, 0.202, 23.08], [1.924, 1.46, 21.5], [8.846, 1.447, 19.347], [8.921, 9.241, 21.674], [1.924, 0.202, 23.078], [5.528, 10.298, 17.962], [1.989, 1.33, 19.39], [4.431, 5.247, 14.325], [3.521, 6.992, 14.222], [5.085, 2.04, 12.555], [10.268, 5.705, 15.346], [10.45, 7.744, 10.121], [7.891, 9.856, 14.522], [9.967, 4.605, 12.149], [7.638, 2.619, 12.532], [4.124, 4.408, 10.832], [3.313, 8.772, 12.908], [7.69, 3.91, 11.18], [9.662, 1.534, 12.244], [1.122, 0.761, 15.487], [1.76, 6.869, 15.421], [8.366, 7.001, 15.832], [7.882, 1.468, 17.514], [8.978, 5.097, 17.441], [2.662, 4.516, 13.625]]}, "structure_after_r2SCAN": {"cell_angstrom": [10.5, 10.5, 29.0], "elements": "Si O Si Si Si O O Si O O Si O O O O O Si O Si O O O O Si O Si Si O O O O Si O O O Si Si Si O O O Si Si Si Si O Si O O O O O O Si O O Si O O O O O O O O O Si O O Si O O Hf Hf O O O O Hf O Hf O O O O O O O Hf O O O O Hf Hf O O O Hf Hf O O Hf Hf O O O Hf O O O O O O O Hf Hf O Hf O O O O O O O O Hf O Hf O Hf Hf O O Hf O Hf O Hf O Hf Hf O O O O Li Li O Li Dy Li Dy O Dy Dy O O O", "tags": "0001010000011000011101010110001101000011101101101010110000110100111010112122212111221112112122221221222122112211222122111122111212112112212211111111111111111111", "positions_angstrom": [[4.517, 4.554, 6.483], [3.075, 4.313, 7.177], [4.161, 9.939, 6.501], [5.863, 6.538, 11.539], [8.043, 7.101, 6.566], [4.252, 0.783, 10.518], [4.951, 3.144, 5.827], [3.866, 0.668, 8.981], [1.1, 3.578, 8.844], [8.564, 9.489, 8.932], [5.426, 1.963, 6.844], [2.059, 7.795, 11.698], [0.686, 3.181, 12.742], [9.339, 2.092, 8.572], [1.422, 2.11, 6.736], [8.844, 5.83, 5.97], [1.598, 0.598, 7.317], [6.044, 6.624, 15.459], [3.787, 1.563, 11.892], [10.273, 9.115, 16.034], [9.036, 8.365, 6.628], [10.163, 10.538, 10.796], [6.899, 2.22, 7.41], [1.044, 1.888, 16.643], [2.257, 0.732, 8.795], [5.665, 8.021, 16.218], [9.518, 9.175, 10.274], [7.51, 6.721, 8.064], [4.508, 1.939, 8.198], [8.569, 0.456, 6.675], [10.018, 6.646, 12.292], [8.556, 7.424, 12.397], [5.689, 4.797, 7.59], [5.156, 5.294, 12.312], [2.621, 10.382, 6.281], [6.006, 6.187, 8.363], [9.541, 4.578, 6.685], [8.461, 1.982, 7.19], [7.098, 8.868, 16.203], [5.708, 5.981, 9.947], [8.445, 8.67, 11.395], [9.264, 9.726, 7.465], [6.443, 2.42, 13.477], [0.82, 6.933, 11.279], [1.624, 3.633, 7.29], [3.055, 3.032, 11.462], [9.834, 4.494, 16.143], [5.227, 0.574, 6.029], [5.28, 7.962, 11.874], [0.638, 4.596, 6.426], [1.39, 5.305, 11.329], [5.017, 7.252, 7.642], [1.804, 7.509, 17.564], [0.502, 10.012, 14.817], [9.304, 4.631, 8.319], [4.519, 5.859, 5.492], [5.155, 7.275, 6.015], [0.322, 10.137, 7.509], [0.438, 3.324, 16.244], [1.591, 8.915, 14.315], [6.736, 7.377, 5.631], [0.342, 2.418, 19.914], [4.384, 8.617, 5.594], [4.37, 9.854, 8.14], [7.482, 6.284, 11.871], [9.526, 3.533, 10.715], [1.978, 4.019, 12.311], [8.979, 3.137, 6.168], [8.973, 7.755, 17.894], [10.008, 3.449, 9.204], [3.012, 0.526, 12.781], [5.908, 3.621, 14.504], [3.82, 2.968, 21.975], [3.812, 3.848, 17.762], [9.063, 1.558, 21.489], [3.822, 1.596, 23.449], [2.072, 4.086, 21.672], [4.26, 8.819, 16.165], [0.321, 2.972, 21.97], [3.813, 7.992, 19.775], [3.965, 9.332, 18.249], [0.509, 5.381, 19.407], [5.568, 1.558, 21.489], [3.817, 6.856, 23.42], [3.945, 0.378, 19.614], [7.35, 2.748, 19.87], [7.158, 8.02, 19.866], [2.075, 9.343, 21.661], [5.668, 6.494, 19.472], [9.851, 0.115, 13.868], [7.32, 4.417, 23.493], [5.64, 7.716, 17.864], [3.816, 4.414, 23.495], [0.323, 8.226, 21.941], [5.568, 5.564, 23.058], [9.068, 4.083, 21.678], [6.893, 1.324, 14.648], [3.826, 9.652, 23.479], [9.073, 0.302, 23.066], [2.004, 6.598, 19.375], [5.568, 4.084, 21.683], [0.322, 4.416, 23.488], [7.323, 8.223, 21.945], [5.735, 1.477, 19.343], [0.319, 6.856, 23.413], [5.566, 6.811, 21.467], [3.687, 2.85, 19.69], [9.171, 6.246, 19.263], [5.577, 9.341, 21.664], [2.072, 6.816, 21.462], [0.418, 7.977, 19.768], [5.524, 2.905, 17.546], [7.317, 1.598, 23.45], [0.324, 9.654, 23.479], [0.322, 1.597, 23.44], [0.295, 9.14, 18.003], [3.824, 8.224, 21.942], [7.317, 6.856, 23.421], [7.083, 2.625, 16.175], [3.581, 4.97, 16.16], [0.251, 1.135, 17.824], [9.304, 10.038, 18.935], [9.064, 6.813, 21.463], [7.327, 9.653, 23.484], [8.476, 3.878, 15.48], [3.858, 5.49, 18.964], [7.258, 0.274, 19.814], [2.072, 5.564, 23.051], [2.063, 10.056, 18.367], [7.317, 2.97, 21.976], [7.28, 5.487, 19.285], [7.446, 9.331, 18.398], [9.07, 5.564, 23.054], [2.458, 2.324, 17.426], [8.34, 7.901, 13.896], [5.575, 0.302, 23.068], [2.076, 1.56, 21.487], [8.99, 1.544, 19.327], [9.072, 9.341, 21.662], [2.075, 0.302, 23.065], [5.683, 10.408, 17.949], [2.133, 1.431, 19.377], [4.528, 5.308, 14.329], [3.635, 7.056, 14.196], [5.207, 2.023, 12.532], [10.41, 5.797, 15.326], [10.531, 7.823, 10.093], [8.043, 9.904, 14.525], [10.129, 4.671, 12.11], [7.737, 2.678, 12.552], [4.394, 4.376, 10.841], [3.432, 8.825, 12.856], [7.798, 4.088, 11.323], [9.755, 1.604, 12.208], [1.294, 0.824, 15.467], [1.872, 6.989, 15.417], [8.45, 7.025, 15.833], [8.039, 1.606, 17.488], [9.224, 5.192, 17.473], [2.796, 4.572, 13.571]]}, "notes_on_the_results": {"known_limit": "Where our DFT code holds a lanthanide's 4f shell in the core, it uses pslibrary's PAW files with an added f projector. That projector was set by agreement with VASP, so a repeat in VASP isn't wholly independent. "}, "run_times": ["melt and quench of 2 cells with the learned potential PET-MAD, 64 runs (160 atoms): 2,082 to 7,195 s each on 4 vCPUs (AMD EPYC, Intel Xeon).", "r²SCAN relaxation in our DFT code, 128 runs (160 atoms): 103 to 866 s each on 16 vCPUs (AMD EPYC, Intel Xeon).", "HSE06 single point in our DFT code, 4 runs (160 atoms): 633 to 886 s each on 16 vCPUs (AMD EPYC, Intel Xeon)."]}